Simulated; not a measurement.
{"fragment": "NH2", "formula": "H2N", "face": "Ir(100)", "about": "Part of a network of reactions for the thermal atomic layer deposition of Ir on itself. The slab was cut from the crystal at rev-vdW-DF2's lattice (a = 3.859 Å), and is 7.7 Å thick, with its lowest 60% of atoms held. In rev-vdW-DF2 its surface energy is 22% above that of the lowest face that was tried, (111). In rev-vdW-DF2's tests of this slab with Cl, CO and an adatom, a finer k-mesh than the energies' moved an energy of adsorption by up to 0.009 eV (0.5%), a wider cell (where the site was the same) by 0.02 eV (0.9%), and more held layers by 0.06 eV (3.3%), where the percentages are of those energies' mean size. This face is as it was cut. A real clean Ir(100) takes on a denser, nearly hexagonal top layer, which many adsorbates undo, and which wasn't calculated.", "method": "Plane-wave PAW DFT. rev-vdW-DF2 made the structures and vibrations, from starts that learned potentials proposed, and r²SCAN+rVV10, optB88-vdW and RPBE are single points on those structures. optB88-vdW is close kin to rev-vdW-DF2, so their agreement shows little, and RPBE has no dispersion, so it binds large fragments too weakly. A star marks what is adsorbed. Each fragment is alone in its cell on a clean face, where a film that grows is crowded and rough. Energies are electronic, with no zero-point energy unless they say so. The slab is Ir80, with its lowest 48 atoms held, in a cell of 1.19 nm² by 22.5 Å, with a dipole correction. Its k-mesh is 2×2 shifted for structures and 3×3 shifted for energies, which are extrapolated from a Gaussian smearing of 0.2 eV. Each energy had a search for lower electronic states. rev-vdW-DF2's also tested for a magnet, and the other methods have spin only where it found one. Free molecules and solids were relaxed in rev-vdW-DF2 too, in cells and meshes of their own, and each method has one cutoff for them and the slab. Atoms count as bonded within 1.22 times the sum of their covalent radii plus 0.1 Å, and hollows of different stacking aren't told apart. Wavenumbers are with the slab held still, so by the reduced mass the stretch of a bond to one of its atoms is too low, by up to about half where that atom is much the lighter.", "search": "The learned potential PET-MAD relaxed 32 starts, which were made by docking it at random sites. It then tried 16 changes to the lowest. Another learned potential relaxed 96 more starts. DFT relaxed 2 of the proposed structures.", "known_errors": ["Against 9 binding energies of H, O and small molecules on Ru, Rh and Ir, derived from measurements, the mean absolute error was 0.33 eV (29% of the mean size) in rev-vdW-DF2, 0.49 (43%) in r²SCAN+rVV10, 0.33 (29%) in optB88-vdW and 0.29 (25%) in RPBE. In rev-vdW-DF2, all of them were too strong. RPBE's error is mostly that of NH₃ and two alkanes, which it binds too weakly or not at all. In rev-vdW-DF2, 7 differences between them of over 0.2 eV (0.61 on average) were 25% off, and 100% had the right sign. So rev-vdW-DF2 missed our pass mark (0.2 eV and 25%, with differences under 50% off and 85% right in sign). Trends between faces are barely tested. No measured case had a halogen, a precursor or a large ligand, or was on Mo or a compound.", "A random 75 early fragments were searched again, about three times as hard and from another seed. In rev-vdW-DF2 that found a state over 0.1 eV lower (3% of a mean formation energy) in 6 of them, by at most 0.8 eV. The larger ones among them had had about 50 to 65 starts on PET-MAD, where later ones have 112."], "formation_energy_eV": {"reaction": "NH3(g) → NH2* + 0.5 H2(g)", "rev-vdW-DF2": -1.09, "r²SCAN+rVV10": -1.22, "optB88-vdW": -1.08, "RPBE": -0.54, "range": "0.68 eV, 69% of their mean size (0.14 eV without RPBE)", "signs": "agree"}, "in_rev-vdW-DF2": {"bonded": "N to 2 Ir", "bonds_to_the_slab_Å": {"N1–Ir(s)": [2.08, 2.08]}, "own_bonds_Å": {"N1–H2": 1.02, "N1–H3": 1.02}, "bader_charge_e": -0.2, "bader_charges_e": {"N1": -0.99, "H2": 0.39, "H3": 0.39}, "work_function_eV": {"clean": 5.81, "with_it": 5.34}, "d_band_centre_of_the_bonded_atoms_when_clean_eV": -2.02, "largest_move_of_a_slab_atom_Å": 0.1, "wavenumbers_cm-1": "175 388 502 692 807 829 1480 3357 3452", "poses_and_their_eV_above_it_on_the_structures_mesh": [["N to 2 Ir", 0.0], ["N to 1 Ir", 0.92]], "structure_Å": "N1 0.00 0.00 1.62; H2 0.00 -0.84 2.20; H3 0.00 0.84 2.20; Ir(s) -1.41 0.00 0.09; Ir(s) 1.41 0.00 0.09"}, "run_times": ["a search for a fragment's poses with the learned potential PET-MAD (83 atoms): 118 s on 16 vCPUs (AMD EPYC).", "relaxations with a learned potential, and not DFT (83 atoms): 7 s on one shared H100.", "rev-vdW-DF2 relaxation of a slab, 3 runs (80 to 83 atoms): 58 to 176 s each on 16 vCPUs (AMD EPYC, Intel Xeon).", "rev-vdW-DF2 single point on a slab, with a search for lower electronic states, 3 runs (80 to 83 atoms): 42 to 426 s each on 16 vCPUs (AMD EPYC).", "r²SCAN+rVV10 single point on a slab, with a search for lower electronic states, 2 runs (80 to 83 atoms): 184 to 369 s each on 16 vCPUs (AMD EPYC, Intel Xeon).", "optB88-vdW single point on a slab, with a search for lower electronic states, 2 runs (80 to 83 atoms): 99 to 183 s each on 16 vCPUs (Intel Xeon).", "RPBE single point on a slab, with a search for lower electronic states, 2 runs (80 to 83 atoms): 62 to 84 s each on 16 vCPUs (Intel Xeon).", "rev-vdW-DF2 force constants of an adsorbate by finite differences in the DFT code (83 atoms): 919 s on 16 vCPUs (Intel Xeon)."]}